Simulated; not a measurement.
{"formula": "BaRhIn", "space_group": "C2/m", "property": "electric field gradients and quadrupole couplings", "method": {"name": "r²SCAN", "program": "dft", "known_error": "In our tests on 74 crystals, 83 quadrupole couplings of various elements lay typically 10% from the measured ones, and within 25% four times in five, though small ones can be far off."}, "notes": ["The gradients are for atoms at rest. Vzz is the tensor's principal value of largest size. A coupling is the size of eQVzz/h, for the isotope's tabulated quadrupole moment Q (Stone, IAEA, INDC(NDS)-0833, 2021).", "Spin–orbit coupling is left out, which can move the gradients at and beside In. In our tests it moved some heavy elements' by next to nothing, and Bi's in Bi₂Se₃ by over half."], "caution": "Some of these results are doubtful; see the notes after them.", "values": {"sites": {"Ba": {"Vzz_1e21_V_per_m2": -5.28, "asymmetry": 0.02, "isotope": "137Ba", "quadrupole_coupling_size_MHz": 30.1, "highest_NQR_line_MHz": 15.1}, "Rh": {"Vzz_1e21_V_per_m2": 7.66, "asymmetry": 0.06}, "In": {"Vzz_1e21_V_per_m2": 15.9, "asymmetry": 0.38, "Vzz_axis": "at 87° to its shortest bond (to Rh)", "isotope": "115In", "quadrupole_coupling_size_MHz": 296, "highest_NQR_line_MHz": 48.7}}}, "structure": {"cell": {"a": 12.794, "b": 4.641, "c": 5.85, "beta": 100.31}, "sites": [["Ba", "4i", 0.1238, 0, 0.33], ["Rh", "4i", 0.2066, 0, 0.8881], ["In", "4i", 0.4017, 0, 0.1584]], "relaxed_in": "r²SCAN", "starting_structure": "a calculated one from the Alexandria database"}, "ground_state": {"method": "r²SCAN", "program": "dft", "energy_above_hull_meV_per_atom": 0, "magnetic_order": "none"}, "notes_on_the_results": {"notes": ["By Löwdin's projections, In's p orbital along the axis of Vzz holds 0.60 electrons, and the two across it 0.71 each on average. These counts move charge from anions to cations, so they compare only between sites with like neighbours, and to about 0.03 electron. In our tests an imbalance of under 0.2 electron followed the gradient poorly.", "At Ba and Rh, a coarser mesh of k-points may change the gradient by up to a quarter, or by 0.04 × 10²¹ V/m² where it is small."]}, "run_times": {"this_property": ["r²SCAN single point with electric field gradients, 2 runs (6 atoms): 12 s (1,200 k-points) and 22 s (2,520 k-points) on 16 vCPUs (AMD EPYC).", "r²SCAN single point (6 atoms, 576 k-points): 35 s on 4 vCPUs (AMD EPYC).", "Together these used 11 vCPU-minutes."]}}